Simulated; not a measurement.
{"material": "amorphous SiO₂/largely crystalline HfO₂ with an oxide layer of 75% Nb and 25% Mo", "family": "dipole layers between amorphous silica and largely crystalline hafnia", "design": {"dopant": "Mo", "codopant": "Nb", "share": 75}, "added_cations_1e14_per_cm2": {"Mo": 1.81, "Nb": 5.44}, "method": "Learned potentials made this structure. NEP89 quenched the two films, and PET-MAD relaxed them, and then, with every mass set to 25 u, melted the middle of the stack at 5000 K, held it at 3200 K for 4.5 ps, cooled it to 1400 K in 9 ps and then to 100 K, and relaxed it. r²SCAN at 500 eV (PAW, Γ point, dipole correction) then relaxed it for up to 12 steps, towards 0.12 eV/Å. Atoms tagged 0 stayed where the potentials put them, and those tagged 2 moved as one body. The undoped stacks' and crystalline oxides' values were calculated beforehand in the DFT code, with the same PAW files. A threshold shift is the vacuum step of a blank, which is the same stack with a layer of HfO₂, less this stack's.", "check_against_measurements": "This method missed its check: for six elements, differences between mean shifts were 0.32 V off, where 0.25 was allowed and predicting no change gives 0.44. That supports a large change's direction, and not its size. The other quantities are unchecked. No measured shift was compared for Mo. No measured shift was compared for Nb.", "limits": "There is no silicon channel, gate metal or fixed charge, and the layer was put at the interface by hand. The potentials have no explicit long-range electrostatics. PET-MAD's energies favour large dipoles more than r²SCAN's do, so it probably exaggerates differences between layers. The slab's free faces can set its gap. The melt's height is fixed by an assumed volume for each oxide, which the added thickness mostly repeats.", "note": "This is one small glass. Its step scatters from glass to glass by 0.6 to 1.2 V, depending on the layer, so only the mean of many is a prediction. A state's shares are as the DFT code divides it among the atoms, and another division would give other shares.", "zero_of_the_shifts": "The blank only adds HfO₂ to HfO₂, which should shift nothing, yet its vacuum step lies 0.26 ± 0.05 V from that of the stack with no layer, for an unknown cause. So the zero of these shifts is unsure by about that much, and those from the blank were mostly more negative than the measured ones. This layer's mean shift is negative from the blank and positive from the stack with no layer, so the calculation doesn't show which way it moves a threshold.", "threshold_shift_of_all_cells_V": {"mean": -0.178, "standard_error": 0.065, "cells": 124, "mean_from_the_stack_with_no_layer": 0.084}, "r2SCAN": {"vacuum_step_hafnia_less_silica_eV": -1.401, "slab_gap_eV": 2.53, "highest_filled_state_shares": {"O": 0.95, "Si": 0.0, "Hf": 0.04, "Nb": 0.01, "Mo": 0.0}, "lowest_empty_state_shares": {"O": 0.36, "Si": 0.01, "Hf": 0.0, "Nb": 0.06, "Mo": 0.56}, "threshold_shift_V": -0.523, "largest_force_left_eV_per_angstrom": 0.085, "dopants": {"Mo": {"effective_coordination_number": 4.3, "oxygen_bond_angstrom": 1.812, "share_of_its_oxygens_on_Si": 0.2, "share_of_its_oxygens_on_Hf": 0.3}, "Nb": {"effective_coordination_number": 4.61, "oxygen_bond_angstrom": 1.916, "share_of_its_oxygens_on_Si": 0.25, "share_of_its_oxygens_on_Hf": 0.38}}, "Si_O_Si_bridges": 43, "oxygens_on_one_Si": 10, "O_O_bonds": 0}, "structure_from_the_learned_potentials": {"cell_angstrom": [10.5, 10.5, 30.0], "elements": "O O O O O Si O Si O O O O Si O Si O Si O Si O O O O Si O Si Si Si O Si O O O Si O Si Si O Si Si O O Si O O Si O Si O O O O O O O Si Si O O O O Si O O O O O O Si O O Si O O O O Hf O Hf Hf Hf Hf O O O O O O O Hf O O O O O O Hf O Hf Hf O O O O O O Hf O O O O Hf O Hf O O O Hf O Hf O O O O Hf O O O O O Hf Hf Hf O O Hf Hf O O Hf O Hf Hf Hf Nb O O O O O O O O O O O O O O Nb Mo Nb O O Mo Nb O O O O Nb Nb O", "tags": "11101000101010011001111111101001000111111101001000110011101000000100001011211122222121222121112122121111212211212121222222112212221211111211211211111111111111111111111111111", "positions_angstrom": [[3.931, 2.124, 10.024], [2.576, 7.503, 9.66], [8.52, 4.267, 11.886], [7.817, 4.798, 7.973], [0.566, 3.935, 11.96], [1.522, 1.25, 6.223], [5.402, 3.393, 7.717], [4.64, 0.647, 6.354], [6.527, 10.147, 12.779], [2.52, 8.545, 5.403], [3.881, 4.977, 9.675], [1.077, 5.396, 6.703], [4.329, 0.643, 9.399], [9.558, 6.74, 7.935], [8.636, 4.002, 6.817], [4.874, 1.604, 12.36], [3.654, 6.486, 10.313], [3.071, 0.876, 6.109], [10.462, 2.067, 8.576], [7.316, 0.449, 19.146], [8.638, 8.972, 13.838], [7.521, 6.612, 9.753], [2.307, 7.53, 14.994], [3.277, 5.257, 13.003], [0.775, 2.705, 9.803], [10.147, 8.732, 17.704], [6.063, 0.736, 11.7], [1.106, 8.886, 6.12], [10.244, 6.373, 12.293], [4.436, 5.568, 5.722], [0.708, 10.421, 5.66], [3.671, 3.865, 12.296], [4.964, 9.688, 5.72], [10.241, 6.297, 6.515], [1.336, 2.779, 5.617], [7.773, 9.153, 12.499], [6.505, 6.745, 10.993], [7.397, 1.554, 11.184], [3.662, 2.396, 11.649], [8.844, 0.865, 10.846], [5.094, 7.222, 10.385], [9.742, 5.19, 9.912], [2.011, 4.146, 6.249], [9.315, 1.117, 9.298], [1.316, 8.785, 7.747], [4.153, 4.334, 8.201], [2.167, 1.814, 11.915], [5.995, 3.208, 6.192], [0.04, 7.7, 5.737], [4.352, 5.691, 7.342], [3.066, 6.324, 11.802], [8.811, 3.759, 14.335], [7.597, 3.036, 6.086], [9.241, 5.176, 5.848], [3.009, 10.181, 9.371], [0.777, 2.442, 11.395], [9.934, 4.997, 11.505], [9.753, 3.099, 7.558], [7.171, 7.757, 12.028], [5.626, 4.54, 5.327], [3.855, 8.33, 7.642], [4.02, 8.399, 6.012], [4.667, 7.1, 5.276], [5.421, 1.825, 5.588], [1.115, 1.322, 7.768], [5.432, 0.005, 10.39], [2.792, 3.655, 7.603], [5.012, 0.698, 7.938], [2.661, 8.774, 8.664], [3.067, 4.83, 5.208], [6.25, 5.396, 11.89], [8.626, 5.834, 8.903], [1.035, 8.474, 18.491], [5.726, 2.8, 21.19], [2.225, 2.038, 24.791], [5.663, 5.543, 21.23], [3.85, 9.77, 20.627], [7.177, 5.522, 19.052], [7.475, 8.436, 24.364], [2.224, 5.85, 23.269], [0.475, 8.437, 24.367], [0.475, 3.186, 24.366], [7.475, 6.963, 22.976], [9.269, 0.381, 21.054], [0.474, 9.688, 22.782], [0.657, 0.548, 19.062], [0.476, 1.714, 22.977], [5.726, 7.291, 24.79], [0.475, 4.437, 22.784], [5.592, 7.167, 18.385], [9.223, 9.73, 24.738], [4.576, 8.663, 19.222], [2.291, 5.725, 21.109], [9.268, 9.621, 18.732], [9.224, 2.038, 24.79], [3.309, 4.167, 15.841], [3.976, 8.436, 24.368], [7.474, 1.713, 22.976], [5.785, 1.707, 19.471], [5.724, 5.849, 23.268], [9.07, 5.225, 21.056], [2.367, 3.12, 21.12], [7.139, 7.926, 19.632], [9.417, 7.256, 17.633], [2.224, 7.289, 24.792], [9.414, 8.185, 20.862], [5.724, 0.6, 23.266], [9.225, 7.289, 24.792], [7.357, 6.024, 14.372], [2.232, 8.4, 20.646], [3.973, 4.436, 22.785], [0.496, 9.568, 20.495], [7.474, 9.687, 22.78], [2.182, 6.863, 19.248], [3.973, 9.686, 22.783], [4.058, 6.106, 19.269], [2.222, 9.731, 24.741], [2.224, 0.601, 23.267], [0.475, 6.964, 22.977], [9.225, 0.601, 23.265], [5.724, 2.04, 24.791], [5.724, 4.481, 24.743], [5.767, 0.037, 21.084], [10.462, 2.818, 19.766], [7.474, 3.185, 24.367], [3.975, 1.714, 22.977], [6.078, 2.3, 17.314], [3.974, 6.962, 22.98], [7.472, 4.436, 22.783], [2.222, 4.48, 24.743], [7.122, 4.235, 20.765], [9.225, 5.85, 23.268], [7.66, 9.589, 20.597], [0.345, 5.99, 19.438], [7.714, 2.93, 19.318], [2.048, 1.907, 19.514], [3.958, 4.472, 20.63], [9.224, 4.479, 24.74], [2.098, 0.396, 21.121], [9.204, 1.372, 18.969], [5.725, 9.731, 24.74], [0.66, 4.402, 20.683], [8.871, 6.71, 19.615], [3.975, 3.185, 24.368], [10.117, 10.086, 14.501], [0.505, 3.837, 16.131], [2.204, 4.079, 18.971], [0.591, 1.253, 14.719], [5.371, 5.343, 16.912], [4.33, 5.839, 14.097], [2.218, 5.947, 17.243], [6.262, 3.394, 13.799], [5.135, 3.737, 19.084], [8.131, 4.776, 16.745], [3.894, 0.969, 19.391], [10.009, 6.758, 15.098], [4.401, 7.686, 16.749], [0.727, 8.92, 13.453], [1.825, 5.354, 13.757], [8.266, 6.46, 16.035], [2.042, 3.896, 17.0], [9.626, 2.397, 15.303], [9.227, 1.948, 17.065], [8.675, 0.937, 14.568], [7.299, 4.58, 13.259], [0.792, 7.002, 13.832], [10.044, 1.458, 11.796], [7.018, 7.515, 16.776], [10.239, 9.405, 16.236], [8.682, 9.807, 11.287], [6.455, 4.039, 17.627], [3.549, 6.398, 15.814], [2.263, 2.176, 17.421]]}, "structure_after_r2SCAN": {"cell_angstrom": [10.5, 10.5, 30.0], "elements": "O O O O O Si O Si O O O O Si O Si O Si O Si O O O O Si O Si Si Si O Si O O O Si O Si Si O Si Si O O Si O O Si O Si O O O O O O O Si Si O O O O Si O O O O O O Si O O Si O O O O Hf O Hf Hf Hf Hf O O O O O O O Hf O O O O O O Hf O Hf Hf O O O O O O Hf O O O O Hf O Hf O O O Hf O Hf O O O O Hf O O O O O Hf Hf Hf O O Hf Hf O O Hf O Hf Hf Hf Nb O O O O O O O O O O O O O O Nb Mo Nb O O Mo Nb O O O O Nb Nb O", "tags": "11101000101010011001111111101001000111111101001000110011101000000100001011211122222121222121112122121111212211212121222222112212221211111211211211111111111111111111111111111", "positions_angstrom": [[3.957, 2.102, 10.05], [2.628, 7.513, 9.694], [8.625, 4.26, 11.996], [7.817, 4.798, 7.973], [0.654, 3.987, 11.903], [1.522, 1.25, 6.223], [5.402, 3.393, 7.717], [4.64, 0.647, 6.354], [6.59, 10.13, 12.778], [2.52, 8.545, 5.403], [3.91, 4.984, 9.679], [1.077, 5.396, 6.703], [4.345, 0.627, 9.406], [9.558, 6.74, 7.935], [8.636, 4.002, 6.817], [4.842, 1.506, 12.382], [3.692, 6.479, 10.359], [3.071, 0.876, 6.109], [10.462, 2.067, 8.576], [7.348, 0.316, 19.39], [8.758, 8.995, 13.802], [7.518, 6.596, 9.763], [2.294, 7.307, 15.208], [3.29, 5.198, 13.064], [0.79, 2.716, 9.781], [10.169, 8.586, 17.89], [6.068, 0.702, 11.707], [1.106, 8.886, 6.12], [10.294, 6.394, 12.358], [4.436, 5.568, 5.722], [0.708, 10.421, 5.66], [3.703, 3.811, 12.345], [4.964, 9.688, 5.72], [10.241, 6.297, 6.515], [1.336, 2.779, 5.617], [7.86, 9.167, 12.487], [6.559, 6.735, 11.048], [7.377, 1.563, 11.188], [3.665, 2.352, 11.675], [8.839, 0.909, 10.843], [5.133, 7.21, 10.472], [9.73, 5.218, 9.944], [2.011, 4.146, 6.249], [9.303, 1.139, 9.294], [1.316, 8.785, 7.747], [4.153, 4.334, 8.201], [2.152, 1.802, 11.908], [5.995, 3.208, 6.192], [0.04, 7.7, 5.737], [4.352, 5.691, 7.342], [3.136, 6.273, 11.858], [8.794, 3.632, 14.469], [7.597, 3.036, 6.086], [9.241, 5.176, 5.848], [3.015, 10.18, 9.368], [0.788, 2.476, 11.374], [9.985, 5.039, 11.533], [9.753, 3.099, 7.558], [7.282, 7.752, 12.043], [5.626, 4.54, 5.327], [3.855, 8.33, 7.642], [4.02, 8.399, 6.012], [4.667, 7.1, 5.276], [5.421, 1.825, 5.588], [1.115, 1.322, 7.768], [5.454, -0.026, 10.386], [2.792, 3.655, 7.603], [5.012, 0.698, 7.938], [2.661, 8.774, 8.664], [3.067, 4.83, 5.208], [6.343, 5.401, 11.972], [8.626, 5.834, 8.903], [1.053, 8.32, 18.683], [5.758, 2.637, 21.436], [2.233, 1.881, 25.01], [5.672, 5.41, 21.446], [3.859, 9.633, 20.838], [7.19, 5.387, 19.245], [7.483, 8.278, 24.583], [2.232, 5.692, 23.488], [0.483, 8.279, 24.586], [0.483, 3.028, 24.586], [7.483, 6.805, 23.195], [9.289, 0.225, 21.265], [0.482, 9.53, 23.001], [0.682, 0.402, 19.276], [0.484, 1.557, 23.196], [5.734, 7.133, 25.01], [0.483, 4.28, 23.003], [5.608, 7.02, 18.603], [9.231, 9.572, 24.957], [4.578, 8.511, 19.435], [2.301, 5.584, 21.321], [9.29, 9.486, 18.907], [9.232, 1.881, 25.009], [3.276, 4.037, 15.974], [3.984, 8.278, 24.587], [7.482, 1.556, 23.195], [5.81, 1.56, 19.705], [5.732, 5.692, 23.488], [9.071, 5.096, 21.262], [2.38, 2.982, 21.324], [7.16, 7.793, 19.826], [9.441, 7.109, 17.804], [2.232, 7.132, 25.012], [9.424, 8.041, 21.051], [5.732, 0.443, 23.485], [9.233, 7.131, 25.011], [7.353, 5.89, 14.54], [2.242, 8.258, 20.855], [3.981, 4.278, 23.004], [0.51, 9.424, 20.714], [7.482, 9.529, 23.0], [2.196, 6.721, 19.469], [3.981, 9.528, 23.002], [4.075, 5.958, 19.475], [2.23, 9.573, 24.96], [2.232, 0.443, 23.486], [0.483, 6.806, 23.196], [9.233, 0.443, 23.484], [5.732, 1.882, 25.01], [5.732, 4.324, 24.962], [5.774, -0.123, 21.299], [10.485, 2.667, 19.992], [7.482, 3.028, 24.586], [3.983, 1.556, 23.197], [6.083, 2.151, 17.57], [3.982, 6.805, 23.199], [7.48, 4.279, 23.002], [2.23, 4.323, 24.963], [7.12, 4.093, 20.979], [9.233, 5.692, 23.487], [7.675, 9.44, 20.817], [0.361, 5.852, 19.649], [7.748, 2.793, 19.542], [2.06, 1.767, 19.716], [3.968, 4.33, 20.853], [9.232, 4.321, 24.959], [2.108, 0.254, 21.338], [9.225, 1.232, 19.176], [5.733, 9.574, 24.959], [0.665, 4.257, 20.899], [8.893, 6.569, 19.802], [3.983, 3.028, 24.587], [10.163, 10.009, 14.704], [0.498, 3.73, 16.334], [2.212, 3.953, 19.171], [0.579, 1.191, 14.857], [5.383, 5.132, 17.101], [4.313, 5.712, 14.22], [2.253, 5.788, 17.448], [6.302, 3.281, 13.704], [5.213, 3.616, 19.358], [8.182, 4.586, 16.936], [3.913, 0.837, 19.615], [9.978, 6.624, 15.208], [4.443, 7.492, 16.938], [0.824, 8.846, 13.71], [1.818, 5.28, 13.777], [8.28, 6.273, 16.21], [2.046, 3.784, 17.19], [9.607, 2.317, 15.513], [9.261, 1.856, 17.292], [8.674, 0.811, 14.883], [7.359, 4.514, 13.33], [0.794, 6.92, 13.978], [10.02, 1.544, 11.783], [7.049, 7.317, 16.975], [10.277, 9.267, 16.42], [8.722, 9.843, 11.262], [6.5, 3.886, 17.854], [3.589, 6.212, 15.99], [2.266, 2.067, 17.624]]}, "run_times": ["melt and quench of 2 cells with the learned potential PET-MAD, 64 runs (173 atoms): 2,499 to 8,274 s each on 4 vCPUs (AMD EPYC, Intel Xeon).", "r²SCAN relaxation, 127 runs (173 atoms): 129 to 1,338 s each on 16 vCPUs (AMD EPYC, Intel Xeon).", "HSE06 single point, 4 runs (173 atoms): 445 to 1,099 s each on 16 vCPUs (AMD EPYC, Intel Xeon)."]}